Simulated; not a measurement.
{"formula": "Y3Al5O12", "space_group": "Ia-3d", "property": "a dopant's or impurity's charge states, levels and formation energy", "of": {"defect": "Ta on Al's site", "site": ["Al", "16a", 0, 0, 0]}, "series": ["Guests on Al's site in Y3Al5O12 (Ia-3d)", "Ta on Al's site in different crystals"], "results": {"r²SCAN": {"method": {"name": "r²SCAN supercell at one k-point, searched from several starting structures in PBEsol, corrected for its size, and set against HSE06's band edges, with the energies of the states that are stable or nearly so from a larger supercell of 160 atoms", "program": "VASP 6.6.1 for the supercells and the alignment of the band edges, and our DFT code for the host's permittivities, gap in HSE06 and competing phases, with our own scripts for the search, the relaxations and the size correction", "known_error": "As it's run here, against 33 measured levels of 4d and 5d metals on a site (21 in Si or Ge), this method was 0.18 eV off on average, or 14% of the gap (35% at worst), and mostly too high, where guessing mid-gap is 26% off. Any that it didn't find in the gap (5) count as at its edge. That passed our mark. The tests of the method as it's run here weren't blind: the calculation, and our rules for which values count, were refined after results on those cases had been seen, though nothing was fitted to them. Formation energies were checked only for 8 interstitial 3d metals in Si, and were 0.43 eV (16%) from measured ones on average, and mostly too low.", "formation_energies": "They are VASP's, all lowered by 0.20 eV, which is our DFT code's difference from it on single points at a charge of +2, each with its own elements. That is because VASP's PAW files here are lighter."}, "values": {"host_band_gap_in_HSE06_eV": 6.25, "stable_charges": [2, 1, 0, -1], "transition_levels": [{"charges": "+2/+1", "above_valence_band_eV": 4.71, "below_conduction_band_eV": 1.54}, {"charges": "+1/0", "above_valence_band_eV": 5.48, "below_conduction_band_eV": 0.77}, {"charges": "0/-1", "above_valence_band_eV": 5.75, "below_conduction_band_eV": 0.51}], "formation_energy_with_fermi_level_at_valence_band_top_eV": {"+2": -7.42, "+1": -2.71, "0": 2.77, "-1": 8.52, "-2": 14.85}, "formation_energy_with_fermi_level_in_mid_gap_eV": -1.17, "growth_for_these_energies": {"favours_the_defect": "most", "chemical_potentials_from_elements_at_0_K_eV": {"Ta": 0.0, "Al": -1.49}, "in_equilibrium_with": ["elemental Ta", "solid YTaO₄ from the Materials Project"]}, "unpaired_electrons": {"+2": 0, "+1": 1, "0": null, "-1": 1}}, "bader_charges": {"method": "Bader's partition of r²SCAN's density in our DFT code, on VASP's structures and spins, in units of e. They are usually much smaller than formal charges.", "by_the_cell's_charge": {"+2": {"guest": 3.08, "atom_that_it_replaces": 2.61, "nearest_neighbours": [{"element": "O", "count": 6, "mean_charge": -1.48, "in_the_perfect_crystal": -1.64}]}, "+1": {"guest": 2.61, "atom_that_it_replaces": 2.61, "nearest_neighbours": [{"element": "O", "count": 6, "mean_charge": -1.52, "in_the_perfect_crystal": -1.64}]}, "0": {"guest": 2.27, "atom_that_it_replaces": 2.61, "nearest_neighbours": [{"element": "O", "count": 6, "mean_charge": -1.55, "in_the_perfect_crystal": -1.64}]}, "−1": {"guest": 1.98, "atom_that_it_replaces": 2.61, "nearest_neighbours": [{"element": "O", "count": 6, "mean_charge": -1.55, "in_the_perfect_crystal": -1.64}]}}}, "second_code": {"method": "Our DFT code repeated the stable states in r²SCAN as single points on VASP's structures and spins, with its own PAW files and its own energies of the elements. It then searched each for a lower electronic state, with the spin free and the atoms held. The structures, the band edges, any change in a larger supercell and any hydrogen-like estimate are taken from the first calculation, so those aren't checked.", "levels_above_valence_band": {"(+2/+1)": {"VASP_eV": 4.71, "dft_eV": 4.76, "difference_as_percent_of_the_gap": 0.8}, "(+1/0)": {"VASP_eV": 5.48, "dft_eV": 5.49, "difference_as_percent_of_the_gap": 0.1}, "(0/−1)": {"VASP_eV": 5.75, "dft_eV": 5.74, "difference_as_percent_of_the_gap": -0.2}}, "formation_energy_from_the_elements_in_mid_gap": {"dft_eV": 0.32, "difference_as_percent": -38.3}, "search_by_charge": {"+2": "It found no state more than 0.05 eV lower.", "+1": "It found no state more than 0.05 eV lower.", "0": "It found no state more than 0.05 eV lower.", "−1": "It found no state more than 0.05 eV lower."}}, "g0w0": {"method": "Our DFT code ran G₀W₀ from r²SCAN, without spin–orbit coupling, on the host's own cell, with a k-mesh of 2×2×2, and on the defect's closed shells, with the supercell's 80 sites and one k-point. A closed shell's quasiparticle gives the level with the atoms held, and our own code corrects that for the cell's size, taking its charge as a point. VASP's energy of the relaxation that follows is added where an electron leaves, and subtracted where one arrives. A level that takes several electrons at once is the mean of its steps. These levels weren't converged in the cell's size or checked against measurements, and a d or f level can depend strongly on the functional from which G₀W₀ starts.", "host's_gap_eV": 7.38, "levels": {"(+2/+1)": {"r²SCAN's_level_as_percent_of_HSE06's_gap": 75, "G₀W₀'s_level_above_its_valence_band_eV": 5.18, "as_percent_of_its_gap": 70, "steps": [{"from_charge": 2, "to_charge": 1, "G₀W₀'s_level_with_the_atoms_held_eV": 6.17, "r²SCAN's_relaxation_energy_eV": 0.98, "change_in_a_larger_supercell_eV": -0.01}]}}}}, "HSE06": {"method": {"name": "HSE06 supercell at one k-point, with the atoms relaxed from where r²SCAN left them after a search in PBEsol, and also from where the other hybrid did, and corrected for its size, with r²SCAN's changes of energy in a larger supercell of 160 atoms", "program": "Our DFT code, after the semilocal runs in VASP 6.6.1, with our own scripts for the search, the relaxations and the size correction", "known_error": "As it's run here, against 33 measured levels of 4d and 5d metals on a site (21 in Si or Ge), this method was 0.12 eV off on average, or 10% of the gap (32% at worst), and mostly too high, where guessing mid-gap is 26% off. Any that it didn't find in the gap (6) count as at its edge. That passed our mark. The tests of the method as it's run here weren't blind: the calculation, and our rules for which values count, were refined after results on those cases had been seen, though nothing was fitted to them."}, "values": {"host_band_gap_eV": 6.28, "stable_charges": [2, 1, 0, -1, -2], "transition_levels": [{"charges": "+2/+1", "above_valence_band_eV": 4.63, "below_conduction_band_eV": 1.65}, {"charges": "+1/0", "above_valence_band_eV": 5.54, "below_conduction_band_eV": 0.75}, {"charges": "0/-1", "above_valence_band_eV": 5.83, "below_conduction_band_eV": 0.45}, {"charges": "-1/-2", "above_valence_band_eV": 6.26, "below_conduction_band_eV": 0.02}], "capture_of_a_carrier": {"charge_before": 1, "captures": "hole", "zero_phonon_line_eV": 4.63, "relaxation_energy_eV": 1.17, "mean_phonon_energy_meV": 85, "huang_rhys_factor": 13.9, "classical_barrier_to_nonradiative_capture_eV": 2.54, "emission_peak_if_radiative_eV": 3.46, "emission_width_at_300_K_eV": 0.77}}}, "DD-RSH-CAM": {"method": {"name": "DD-RSH-CAM supercell at one k-point, with the atoms relaxed from where r²SCAN left them after a search in PBEsol, and also from where the other hybrid did, and corrected for its size, with r²SCAN's changes of energy in a larger supercell of 160 atoms", "program": "Our DFT code, after the semilocal runs in VASP 6.6.1, with our own scripts for the search, the relaxations and the size correction", "known_error": "As it's run here, against 31 measured levels of 4d and 5d metals on a site (21 in Si or Ge), this method was 0.17 eV off on average, or 13% of the gap (32% at worst), and mostly too high, where guessing mid-gap is 25% off. Any that it didn't find in the gap (6) count as at its edge. That passed our mark. It gave no value for 2 more. The tests of the method as it's run here weren't blind: the calculation, and our rules for which values count, were refined after results on those cases had been seen, though nothing was fitted to them."}, "values": {"host_band_gap_eV": 8.08, "stable_charges": [2, 1, 0, -1, -2], "transition_levels": [{"charges": "+2/+1", "above_valence_band_eV": 5.71, "below_conduction_band_eV": 2.37}, {"charges": "+1/0", "above_valence_band_eV": 6.71, "below_conduction_band_eV": 1.37}, {"charges": "0/-1", "above_valence_band_eV": 7.26, "below_conduction_band_eV": 0.81}, {"charges": "-1/-2", "above_valence_band_eV": 7.45, "below_conduction_band_eV": 0.63}], "capture_of_a_carrier": {"charge_before": 1, "captures": "hole", "zero_phonon_line_eV": 5.71, "relaxation_energy_eV": 1.26, "mean_phonon_energy_meV": 87, "huang_rhys_factor": 14.5, "classical_barrier_to_nonradiative_capture_eV": 3.92, "emission_peak_if_radiative_eV": 4.45, "emission_width_at_300_K_eV": 0.81}}}}, "formation_energy_from_the_elements_in_mid_gap": {"about": "The guest comes from its element at 0 K, and any atom that it replaces returns to its own, so no compound limits their chemical potentials. The Fermi level is in the middle of HSE06's gap, and each method has its own lowest charge there. The elements have r²SCAN's structures and magnetic orders in each method, but for weak moments and moves worth under 0.05 eV, and any change that r²SCAN found in a larger supercell is added in each. Unless it's noted otherwise, the r²SCAN and rev-vdW-DF2 values are VASP's, shifted by our DFT code's difference from it on single points in r²SCAN. The HSE06 value comes from the same code and supercells as its levels, with no dispersion forces. The rev-vdW-DF2 value comes from single points in VASP on r²SCAN's structures and spins, at each charge within 0.5 eV of the lowest in r²SCAN. HSE06's and rev-vdW-DF2's formation energies haven't been checked against measurements. HSE06's value rests on elemental Ta, and a hybrid is poorly suited to a metal with partly filled d bands.", "r²SCAN": {"program": "VASP, shifted towards our DFT code", "charge": 2, "energy_eV": 0.32}, "HSE06": {"program": "our DFT code", "charge": 2, "energy_eV": 0.3, "by_charge_with_fermi_level_at_valence_band_top_eV": {"+2": -5.98, "+1": -1.35, "0": 4.19, "−1": 10.02, "−2": 16.28}}, "rev-vdW-DF2": {"program": "VASP, shifted towards our DFT code", "charge": 2, "energy_eV": 0.56}, "agreement": {"on_the_sign": "they agree", "spread_eV": 0.26, "spread_as_percent_of_the_mean_size": 66}}, "explaining_quantities": {"about": "These are for the first supercell, and the charges that came out stable, except those whose energy is only an estimate. Each functional relaxes from the last one's structure, and stops once it's predicted to gain under 8 meV more (16 in r²SCAN, after its first step), so distances may be a few hundredths of an Å off its own minimum, or still the last one's. One k-point can split bonds that should be equal, by as much as 6% for a soft centre in a narrow gap, and so a splitting of that size doesn't show a real distortion. A guest's move off its site may be false too. Orbitals are Kohn–Sham ones at the supercell's one k-point, which misses the band edges, and count from that functional's own valence-band top with no correction for the cell's charge, so they aren't transition levels. The nearest atoms needn't all be bonded.", "host_band_edges_on_r²SCAN's_structure_with_the_mean_potentials_aligned": {"r²SCAN": {"valence_band_top_eV": 0.0, "conduction_band_bottom_eV": 5.12}, "HSE06": {"valence_band_top_eV": -0.83, "conduction_band_bottom_eV": 5.42}}, "host_static_permittivity_in_r²SCAN_principal_values": [11.2, 11.2, 11.2], "r²SCAN": {"moments_and_shares": "within VASP's atomic spheres", "nearest_atoms_of_the_replaced_atom_Å": {"O": [1.92, 1.92, 1.92, 1.92, 1.92, 1.92]}, "by_charge": {"+2": {"no_atom_moved_in_this_functional": true, "nearest_atoms_Å": {"O": [1.97, 1.97, 1.97, 1.97, 1.97, 1.97]}, "guest_off_its_site_Å": 0.0, "largest_move_of_a_host_atom_Å": 0.12, "the_cell's_moment_μB": 0, "highest_filled_orbital": {"eV": -0.18, "percent_on_the_guest": 0}, "lowest_empty_orbital": {"eV": 4.51, "percent_on_the_guest": 77}}, "+1": {"nearest_atoms_Å": {"O": [2.0, 2.0, 2.07, 2.08, 2.08, 2.08]}, "guest_off_its_site_Å": 0.0, "largest_move_of_a_host_atom_Å": 0.16, "the_cell's_moment_μB": 1, "moment_on_the_guest_μB": 0.72, "highest_filled_orbital": {"eV": 4.13, "percent_on_the_guest": 77}, "lowest_empty_orbital": {"eV": 4.97, "percent_on_the_guest": 74}}, "0": {"is_settled": false, "nearest_atoms_Å": {"O": [2.04, 2.05, 2.07, 2.07, 2.12, 2.14]}, "guest_off_its_site_Å": 0.18, "largest_move_of_a_host_atom_Å": 0.35, "the_cell's_moment_μB": 2, "moment_on_the_guest_μB": 1.02, "highest_filled_orbital": {"eV": 4.23, "percent_on_the_guest": 65}, "lowest_empty_orbital": {"eV": 5.19, "percent_on_the_guest": 13}}, "-1": {"nearest_atoms_Å": {"O": [2.02, 2.03, 2.05, 2.11, 2.17, 2.19]}, "guest_off_its_site_Å": 0.26, "largest_move_of_a_host_atom_Å": 0.42, "the_cell's_moment_μB": 1, "moment_on_the_guest_μB": 0.63, "highest_filled_orbital": {"eV": 4.3, "percent_on_the_guest": 30}, "lowest_empty_orbital": {"eV": 5.34, "percent_on_the_guest": 58}}}}, "HSE06": {"moments_and_shares": "Hirshfeld's and Voronoi's, in our DFT code", "nearest_atoms_of_the_replaced_atom_Å": {"O": [1.93, 1.93, 1.92, 1.93, 1.93, 1.93]}, "by_charge": {"+2": {"nearest_atoms_Å": {"O": [1.97, 1.97, 1.97, 1.97, 1.97, 1.97]}, "guest_off_its_site_Å": 0.0, "largest_move_of_a_host_atom_Å": 0.12, "the_cell's_moment_μB": 0, "highest_filled_orbital": {"eV": -0.19, "percent_on_the_guest": 0}, "lowest_empty_orbital": {"eV": 5.82, "percent_on_the_guest": 58}}, "+1": {"nearest_atoms_Å": {"O": [1.98, 1.98, 2.06, 2.06, 2.06, 2.07]}, "guest_off_its_site_Å": 0.0, "largest_move_of_a_host_atom_Å": 0.15, "the_cell's_moment_μB": 1, "moment_on_the_guest_μB": 0.72, "highest_filled_orbital": {"eV": 4.42, "percent_on_the_guest": 61}, "lowest_empty_orbital": {"eV": 6.41, "percent_on_the_guest": 42}}, "0": {"nearest_atoms_Å": {"O": [2.08, 2.08, 2.08, 2.09, 2.16, 2.16]}, "guest_off_its_site_Å": 0.0, "largest_move_of_a_host_atom_Å": 0.26, "the_cell's_moment_μB": 2, "moment_on_the_guest_μB": 1.39, "highest_filled_orbital": {"eV": 5.04, "percent_on_the_guest": 61}, "lowest_empty_orbital": {"eV": 6.51, "percent_on_the_guest": 2}}, "-1": {"nearest_atoms_Å": {"O": [2.02, 2.02, 2.04, 2.11, 2.15, 2.18]}, "guest_off_its_site_Å": 0.25, "largest_move_of_a_host_atom_Å": 0.41, "the_cell's_moment_μB": 1, "moment_on_the_guest_μB": 0.69, "highest_filled_orbital": {"eV": 4.87, "percent_on_the_guest": 22}, "lowest_empty_orbital": {"eV": 6.55, "percent_on_the_guest": 3}}, "-2": {"nearest_atoms_Å": {"O": [2.1, 2.11, 2.11, 2.2, 2.21, 2.21]}, "guest_off_its_site_Å": 0.29, "largest_move_of_a_host_atom_Å": 0.4, "the_cell's_moment_μB": 2, "moment_on_the_guest_μB": 1.34, "highest_filled_orbital": {"eV": 5.01, "percent_on_the_guest": 53}, "lowest_empty_orbital": {"eV": 6.57, "percent_on_the_guest": 0}}}}, "DD-RSH-CAM": {"moments_and_shares": "Hirshfeld's and Voronoi's, in our DFT code", "nearest_atoms_of_the_replaced_atom_Å": {"O": [1.92, 1.92, 1.92, 1.92, 1.92, 1.92]}, "by_charge": {"+2": {"nearest_atoms_Å": {"O": [1.96, 1.96, 1.96, 1.96, 1.96, 1.96]}, "guest_off_its_site_Å": 0.0, "largest_move_of_a_host_atom_Å": 0.13, "the_cell's_moment_μB": 0, "highest_filled_orbital": {"eV": -0.2, "percent_on_the_guest": 0}, "lowest_empty_orbital": {"eV": 7.76, "percent_on_the_guest": 57}}, "+1": {"nearest_atoms_Å": {"O": [1.98, 1.98, 2.06, 2.06, 2.06, 2.06]}, "guest_off_its_site_Å": 0.0, "largest_move_of_a_host_atom_Å": 0.15, "the_cell's_moment_μB": 1, "moment_on_the_guest_μB": 0.74, "highest_filled_orbital": {"eV": 4.63, "percent_on_the_guest": 63}, "lowest_empty_orbital": {"eV": 8.28, "percent_on_the_guest": 5}}, "0": {"nearest_atoms_Å": {"O": [2.09, 2.09, 2.09, 2.1, 2.16, 2.16]}, "guest_off_its_site_Å": 0.01, "largest_move_of_a_host_atom_Å": 0.27, "the_cell's_moment_μB": 2, "moment_on_the_guest_μB": 1.45, "highest_filled_orbital": {"eV": 5.33, "percent_on_the_guest": 63}, "lowest_empty_orbital": {"eV": 8.32, "percent_on_the_guest": 1}}, "-1": {"nearest_atoms_Å": {"O": [2.02, 2.02, 2.05, 2.11, 2.15, 2.18]}, "guest_off_its_site_Å": 0.24, "largest_move_of_a_host_atom_Å": 0.39, "the_cell's_moment_μB": 1, "moment_on_the_guest_μB": 0.82, "highest_filled_orbital": {"eV": 5.59, "percent_on_the_guest": 19}, "lowest_empty_orbital": {"eV": 8.36, "percent_on_the_guest": 1}}, "-2": {"nearest_atoms_Å": {"O": [2.11, 2.11, 2.11, 2.21, 2.22, 2.22]}, "guest_off_its_site_Å": 0.29, "largest_move_of_a_host_atom_Å": 0.39, "the_cell's_moment_μB": 2, "moment_on_the_guest_μB": 1.43, "highest_filled_orbital": {"eV": 5.62, "percent_on_the_guest": 18}, "lowest_empty_orbital": {"eV": 8.39, "percent_on_the_guest": 0}}}}}, "structure": {"host": {"relaxed_in": "r²SCAN", "relaxed_by": "our DFT code", "cell": {"a": 12.01}, "sites": [["Y", "24c", 0.125, 0, 0.25], ["Al", "16a", 0, 0, 0], ["Al", "24d", 0.375, 0, 0.25], ["O", "96h", 0.0307, 0.0504, 0.649]], "starting_structure": "a measured one from the Crystallography Open Database"}, "defect_in_r²SCAN": {"supercell_vectors_Å": [[6.005, 6.005, -6.005], [6.005, 6.005, 6.005], [6.005, -6.005, -6.005]], "the_16_nearest_atoms_from_the_guest_by_charge_Å": {"+2": [["O", -0.6, -1.84, 0.38], ["O", -0.38, 0.6, 1.84], ["O", -1.84, 0.38, -0.6], ["O", 1.84, -0.38, 0.6], ["O", 0.6, 1.84, -0.38], ["O", 0.38, -0.6, -1.84], ["Al", -1.53, -0.02, 3.08], ["Al", -3.08, 1.53, 0.02], ["Al", -0.02, 3.07, -1.53], ["Al", 0.02, -3.07, 1.53], ["Al", 1.53, 0.02, -3.08], ["Al", 3.08, -1.53, -0.02], ["Y", -3.11, -1.54, -0.02], ["Y", -0.02, -3.11, -1.54], ["Y", 1.54, 0.02, 3.11], ["Y", 0.02, 3.11, 1.54]], "+1": [["O", 1.85, -0.4, 0.62], ["O", -1.86, 0.38, -0.62], ["O", 0.68, 1.92, -0.37], ["O", 0.38, -0.71, -1.92], ["O", -0.38, 0.7, 1.92], ["O", -0.69, -1.93, 0.37], ["Y", 0.02, 3.07, 1.52], ["Al", 1.52, 0.0, -3.07], ["Y", 3.07, 1.53, 0.01], ["Al", -1.53, -0.01, 3.07], ["Al", 0.0, 3.07, -1.52], ["Al", 3.07, -1.53, -0.02], ["Al", -3.08, 1.52, 0.02], ["Y", -0.03, -3.07, -1.53], ["Al", 0.0, -3.08, 1.52], ["Y", -3.08, -1.54, -0.01]], "0, not settled": [["O", -0.59, 0.59, 1.87], ["O", 0.45, 1.93, -0.5], ["O", 1.8, -0.65, 0.78], ["O", 0.23, -0.73, -1.92], ["O", -0.77, -1.94, 0.34], ["O", -1.99, 0.33, -0.71], ["Y", 2.78, 1.4, -0.02], ["Y", 1.36, -0.03, 3.01], ["Y", -0.11, 3.0, 1.47], ["Al", 2.97, -1.64, -0.05], ["Al", 1.36, -0.07, -3.11], ["Al", -0.14, -3.13, 1.48], ["Al", -1.69, -0.09, 3.04], ["Al", -0.21, 3.09, -1.6], ["Y", -0.16, -3.12, -1.55], ["Al", -3.19, 1.45, -0.04]], "-1": [["O", 1.88, -0.65, 0.35], ["O", 0.52, 1.81, -0.75], ["O", -0.82, 0.72, 1.73], ["O", -0.78, -1.95, 0.2], ["O", -1.98, 0.3, -0.82], ["O", 0.28, -0.76, -2.04], ["Y", 1.33, -0.04, 2.64], ["Y", -0.03, 2.87, 1.29], ["Y", 2.85, 1.39, -0.12], ["Al", -1.72, -0.12, 2.93], ["Al", -0.12, -3.16, 1.31], ["Al", -3.18, 1.43, -0.2], ["Al", -0.17, 3.02, -1.78], ["Al", 3.07, -1.69, -0.3], ["Al", 1.39, -0.1, -3.24], ["Y", -3.14, -1.6, -0.21]]}}}, "notes": {"on all the methods": ["Charges from +2 to −2 were calculated, in a supercell of 80 atoms whose images lie 10.4 Å apart. There, at one mean-value k-point, away from Γ, VASP relaxed 91 defect structures with PBEsol, and then, with r²SCAN, the best at each charge that the defect held. A relaxation stops, often at its first step in the second functional, once it is predicted to gain under 4 meV more in the first or 8 meV in the second (16 after its first step), and that gain is counted. One that runs out of steps may have up to 50 meV left. The size correction (after Kumagai and Oba) uses a static permittivity of 11.2. Of the structures in PBEsol, 44 began from random distortions on the reported site, at charges of +2, +1, 0, −1 and −2. Where PBEsol left other forms near the best there, the lowest few were relaxed in r²SCAN too. Last, six in PBEsol began from the best structure of a nearby charge. That stage found no clearly lower state that is counted. Afterwards the best structure on the reported site was relaxed again in r²SCAN with another net moment: 2 μB at −2. Such starting structures were picked by the spins that a hybrid or a second code had found in a first pass, by close d orbitals, or by the next charge's new spin. That gave a lower state, in the first supercell by 0.40 eV at −2 (from 0 to 2 μB). Each of two sites of Al had its own search through the charges. The numbers here are for the site Al1, on which the defect costs least in r²SCAN, to within 0.05 eV, at a charge of 0.", "The levels on the other site are only for information, and are from r²SCAN's energies in the first supercell, counted from HSE06's valence-band top. On Al2 it costs 1.33 eV more in mid-gap, and has (+2/+1) at 4.51 eV; (+1/0) at 5.27 eV; (0/−1) at 6.01 eV.", "Only the nearest neighbours are listed, so longer bonds may be left out.", "An element's sites are numbered in the order in which the structure lists them.", "Every value leaves out spin–orbit coupling, which in r²SCAN hardly changes the host's gap. It is strong in the 5d shell of Ta, so any level or spin that involves that shell is less sure.", "The host was relaxed with its symmetry kept. On a coarser k-mesh that both codes took, VASP's gap with the supercell's PAW files differs from our DFT code's in HSE06 by +0.012 eV (+0.2%).", "DD-RSH-CAM's share of exact exchange comes from the electronic permittivity in r²SCAN, and wasn't made self-consistent. Fitted to the screening in the random-phase approximation on r²SCAN's bands, its inverse range is 1.45 Å⁻¹.", "The search can still miss a lower structure. In 91 settled defects of a random sample, twelve further random starting structures at each charge that they held lowered the least energy at some Fermi level by over 0.1 eV in 11, in r²SCAN's first supercell. The median of those falls was 0.4 eV (17% of the gap), and the largest 1.9 eV. Counting unstable charges too, 27 of 424 states fell by over 0.1 eV. This record's values include no such further random structures.", "To scale any error here, 0.1 eV is 1.6% of this crystal's gap in HSE06. The tests and other runs of ours that the methods' notes cite mostly used earlier builds of the programs."], "on r²SCAN": ["Aligned by the mean electrostatic potential, HSE06's valence-band top lies 0.83 eV below r²SCAN's, and its conduction-band bottom 0.31 eV above r²SCAN's, whose gap is 5.12 eV with the supercell's settings. Unless it is said below, a deep level stays put while those edges move, so its depth changes by that edge's shift.", "With r²SCAN, VASP also relaxed the states that are stable or nearly so in a larger supercell, of 160 atoms whose images lie 12.0 Å apart, and corrected them likewise. That changed their energies by −0.01 eV at +2, −0.02 eV at +1, −0.03 eV at 0, −0.04 eV at −1 and −0.05 eV at −2. The results include those changes, while the structures and the relaxation that follows a capture are the first cell's. Any other charge takes the change of the nearest one that was repeated. Counting from the valence-band top, the first cell alone gave (+2/+1) at 4.72 eV; (+1/0) at 5.49 eV; (0/−1) at 5.76 eV.", "At a charge of +2, it has 6 O at 1.97 Å, where Al had 6 O at 1.92 Å. At a charge of +1, with one unpaired electron and 83% of the atoms' spin on one Ta, it has 6 O at 2.00 to 2.08 Å, where Al had 6 O at 1.92 Å. At a charge of 0, with two unpaired electrons and 66% of the atoms' spin on one Ta, it has 6 O at 2.04 to 2.14 Å, where Al had 6 O at 1.92 Å. At a charge of −1, with one unpaired electron and 69% of the atoms' spin on one Ta, it has 6 O at 2.02 to 2.19 Å, where Al had 6 O at 1.92 Å, and lies 0.3 Å off the site.", "Of that relaxation, 0.42 eV is the correction for the cell's size, mostly for the ions' polarisation beyond it. The motion and its forces are only those within the cell. By the forces that set off that motion, the phonons' mean energy is 84 meV, and so the Huang–Rhys factor is 15. That makes the band 0.76 eV wide at half its height in the cold, and 0.79 eV at 300 K. The two states' parabolas cross 2.4 eV up, which is the classical barrier to capture without light. Any error in HSE06's gap passes into these energies. Stiff modes rule the phonons' mean energy, so the Huang–Rhys factor is a lower bound. This isn't the light of a transition within Ta's own d or f shells, which wasn't calculated. The hole is taken from its band's edge, though by this method it first traps itself in this crystal, by 0.66 eV, which would lower the zero-phonon line by as much. In our tests of an earlier version of this method in GaN, emission peaks were 0.15 to 0.9 eV too low, or 4 to 26% of its gap.", "Where Ta has a partly filled d or f shell, its levels are less sure, since r²SCAN misplaces such a shell. The spin isn't settled, since in the first supercell, with no unpaired electrons the charge of 0 lies only about 0.06 eV higher than with two.", "O₂ is taken as no richer than at 1000 K and 1 bar, and all else is at 0 K. With the Fermi level less than 3.71 eV above the valence-band top its energy is below zero, so it would form until it had pushed the Fermi level back.", "HSE06 often makes so wide a gap too narrow, by a few tenths of an eV or, in the widest, by over 2 eV, so levels may lie further from one edge or both than is given, and one just inside the true gap may be missed. The edges' error also passes into the formation energies of charged states, and of those with a shallow or localised carrier.", "The chemical potentials rest on energies at 0 K in r²SCAN, by our DFT code, of the elements, the host and any competing phases, each relaxed within its symmetry and searched for lower magnetic states in small cells. Those phases were picked from lists of known and predicted crystals by earlier calculations and learned potentials' estimates, so one may have been missed. Unmeasured cells that seem to be only the host with a little of the guest weren't counted."], "on HSE06": ["Our DFT code then relaxed the perfect cell and nine of the defect's structures in HSE06, on the same lattice. The perfect cell's atoms moved by up to 0.01 Å, which gained 0.02 eV, and the defect's structures were given the same moves beforehand. The valence-band top and the gap of 6.28 eV are HSE06's by our DFT code for the crystal's own cell, whose atoms were relaxed likewise, but on a k-mesh and with its symmetry kept. That widened the gap by 0.03 eV.", "At each structure's end our DFT code searched for a lower electronic state, with the net spin free. The atoms were held in that search, so it can miss a state that is lower only once they have moved. For the states that count it found none more than 0.03 eV lower.", "At a charge of 0 the defect was also relaxed from the structure and spin that it has in DD-RSH-CAM, which gave the state that counts, whose gain on relaxing is from there.", "With r²SCAN, VASP also relaxed the states that are stable or nearly so in a larger supercell, of 160 atoms whose images lie 12.0 Å apart, and corrected them likewise. That changed their energies by −0.01 eV at +2, −0.02 eV at +1, −0.03 eV at 0, −0.04 eV at −1 and −0.05 eV at −2. HSE06 wasn't run in that cell, and its energies at those charges are given the same changes. Any other charge takes the change of the nearest one that was repeated.", "As the Fermi level rises through the gap, the defect's charge goes from +2 to +1, then 0, then −1, then −2. (+2/+1) lies 4.63 eV above the valence-band top and 1.65 eV below the conduction-band bottom. (+1/0) lies 5.54 eV above the valence-band top and 0.75 eV below the conduction-band bottom. (0/−1) lies 5.83 eV above the valence-band top and 0.45 eV below the conduction-band bottom. (−1/−2) lies 6.26 eV above the valence-band top and 0.02 eV below the conduction-band bottom.", "At a charge of +2, it has 6 O at 1.97 Å, where Al had 6 O at 1.93 Å. At a charge of +1, with one unpaired electron and 73% of the atoms' spin on one Ta, it has 6 O at 1.98 to 2.07 Å, where Al had 6 O at 1.93 Å. At a charge of 0, with two unpaired electrons and 70% of the atoms' spin on one Ta, it has 6 O at 2.08 to 2.16 Å, where Al had 6 O at 1.93 Å. At a charge of −1, with one unpaired electron and 62% of the atoms' spin on one Ta, it has 6 O at 2.02 to 2.18 Å, where Al had 6 O at 1.93 Å, and lies 0.3 Å off the site. At a charge of −2, with two unpaired electrons and 67% of the atoms' spin on one Ta, it has 6 O at 2.10 to 2.21 Å, where Al had 6 O at 1.93 Å, and lies 0.3 Å off the site.", "The defect's own relaxation in HSE06 gained 0.01 eV at +2, 0.03 eV at +1, 0.01 eV at 0, 0.01 eV at −1 and 0.02 eV at −2.", "At a charge of +1 the defect can capture a hole from the valence-band top, which frees 4.63 eV. The atoms then move, by 1.4 amu^½ Å in mass-weighted distance, and give 1.17 eV to phonons, so the emission peaks at 3.46 eV. Of that relaxation, 0.42 eV is the correction for the cell's size, mostly for the ions' polarisation beyond it. The motion and its forces are only those within the cell. By the forces that set off that motion, the phonons' mean energy is 85 meV, and so the Huang–Rhys factor is 14. That makes the band 0.74 eV wide at half its height in the cold, and 0.77 eV at 300 K. The two states' parabolas cross 2.5 eV up, which is the classical barrier to capture without light. Any error in HSE06's gap passes into these energies. Stiff modes rule the phonons' mean energy, so the Huang–Rhys factor is a lower bound. This isn't the light of a transition within Ta's own d or f shells, which wasn't calculated. This hybrid's light, as it's calculated here, wasn't checked against measurement.", "Where Ta has a partly filled d or f shell, its levels are less sure, since its starting structures and spins come from semilocal functionals, and a hybrid too can misplace such a shell. That near the conduction-band bottom, and at so high a charge, (−1/−2) may not lie in the gap at all, given the error of the correction for the cell's size.", "In the study in r²SCAN, the last electron at a charge of −2 is bound hardly more deeply, if at all, than one that traps itself in the perfect crystal, which gains perhaps 0.25 eV with its self-interaction avoided. So it may belong or pass to the host, and that charge may not be stable. HSE06 often makes so wide a gap too narrow, by a few tenths of an eV or, in the widest, by over 2 eV, so levels may lie further from one edge or both than is given, and one just inside the true gap may be missed."], "on DD-RSH-CAM": ["Our DFT code then relaxed the perfect cell and nine of the defect's structures in DD-RSH-CAM, on the same lattice. The perfect cell's atoms moved by up to 0.02 Å, which gained 0.08 eV, and the defect's structures were given the same moves beforehand. The valence-band top and the gap of 8.08 eV are DD-RSH-CAM's by our DFT code for the crystal's own cell, whose atoms were relaxed likewise, but on a k-mesh and with its symmetry kept. That widened the gap by 0.01 eV. DD-RSH-CAM's share of exact exchange falls from 100% at short range to 29% at long range, which is the inverse of the crystal's electronic permittivity, and is half way between at 0.3 Å.", "At each structure's end our DFT code searched for a lower electronic state, with the net spin free. The atoms were held in that search, so it can miss a state that is lower only once they have moved. For the states that count it found none more than 0.03 eV lower.", "At a charge of 0 the defect was also relaxed from the structure and spin that it has in HSE06, which gave no clearly lower state that it holds tightly.", "With r²SCAN, VASP also relaxed the states that are stable or nearly so in a larger supercell, of 160 atoms whose images lie 12.0 Å apart, and corrected them likewise. That changed their energies by −0.01 eV at +2, −0.02 eV at +1, −0.03 eV at 0, −0.04 eV at −1 and −0.05 eV at −2. DD-RSH-CAM wasn't run in that cell, and its energies at those charges are given the same changes. Any other charge takes the change of the nearest one that was repeated.", "As the Fermi level rises through the gap, the defect's charge goes from +2 to +1, then 0, then −1, then −2. (+2/+1) lies 5.71 eV above the valence-band top and 2.37 eV below the conduction-band bottom. (+1/0) lies 6.71 eV above the valence-band top and 1.37 eV below the conduction-band bottom. (0/−1) lies 7.26 eV above the valence-band top and 0.81 eV below the conduction-band bottom. (−1/−2) lies 7.45 eV above the valence-band top and 0.63 eV below the conduction-band bottom.", "That puts (+2/+1) 1.54 eV, (+1/0) 0.77 eV and (0/−1) 0.51 eV below HSE06's conduction-band bottom.", "At a charge of +2, it has 6 O at 1.96 Å, where Al had 6 O at 1.92 Å. At a charge of +1, with one unpaired electron and 74% of the atoms' spin on one Ta, it has 6 O at 1.98 to 2.06 Å, where Al had 6 O at 1.92 Å. At a charge of 0, with two unpaired electrons and 72% of the atoms' spin on one Ta, it has 6 O at 2.09 to 2.16 Å, where Al had 6 O at 1.92 Å. At a charge of −1, with one unpaired electron and 66% of the atoms' spin on one Ta, it has 6 O at 2.02 to 2.18 Å, where Al had 6 O at 1.92 Å. At a charge of −2, with two unpaired electrons and 71% of the atoms' spin on one Ta, it has 6 O at 2.11 to 2.22 Å, where Al had 6 O at 1.92 Å, and lies 0.3 Å off the site.", "The defect's own relaxation in DD-RSH-CAM gained 0.04 eV at +2, 0.04 eV at +1, 0.17 eV at 0, 0.03 eV at −1 and 0.04 eV at −2.", "At a charge of +1 the defect can capture a hole from the valence-band top, which frees 5.71 eV. The atoms then move, by 1.4 amu^½ Å in mass-weighted distance, and give 1.26 eV to phonons, so the emission peaks at 4.45 eV. Of that relaxation, 0.42 eV is the correction for the cell's size, mostly for the ions' polarisation beyond it. The motion and its forces are only those within the cell. By the forces that set off that motion, the phonons' mean energy is 87 meV, and so the Huang–Rhys factor is 14. That makes the band 0.78 eV wide at half its height in the cold, and 0.81 eV at 300 K. The two states' parabolas cross 3.9 eV up, which is the classical barrier to capture without light. Any error in DD-RSH-CAM's gap passes into these energies. Stiff modes rule the phonons' mean energy, so the Huang–Rhys factor is a lower bound. This isn't the light of a transition within Ta's own d or f shells, which wasn't calculated. This hybrid's light, as it's calculated here, wasn't checked against measurement.", "Where Ta has a partly filled d or f shell, its levels are less sure, since its starting structures and spins come from semilocal functionals, and a hybrid too can misplace such a shell.", "The charge −1 is stable by only 0.10 eV, which is within this method's error, so it may not be stable at all. In the study in r²SCAN, the last electron at a charge of −2 is bound hardly more deeply, if at all, than one that traps itself in the perfect crystal, which gains perhaps 0.25 eV with its self-interaction avoided. So it may belong or pass to the host, and that charge may not be stable. In our tests on oxides of Zn, Cd or main-group metals, DD-RSH-CAM's gap was usually wider than the measured one, in nine of them by 0.7 eV on average. So this gap may be too wide, and levels may lie nearer one edge or both than is given."]}, "run_times": ["HSE06 single point, with a search for lower states, in our DFT code, 2 runs (80 atoms): 205 to 361 s each on 8 vCPUs (AMD EPYC, Intel Xeon).", "HSE06 relaxation, with a search for lower states, in our DFT code, 10 runs (80 atoms): 130 to 3,145 s each on 8 vCPUs (AMD EPYC, Intel Xeon).", "HSE06 band edges of the host in our DFT code (80 atoms): 66 s on 16 vCPUs (AMD EPYC).", "HSE06 relaxation of the host's own cell in our DFT code (80 atoms): 94 s on 8 vCPUs (AMD EPYC).", "HSE06 band edges of the host in our DFT code (80 atoms): 434 s on 8 vCPUs (Intel Xeon).", "DD-RSH-CAM single point, with a search for lower states, in our DFT code, 2 runs (80 atoms): 325 to 349 s each on 8 vCPUs (AMD EPYC, Intel Xeon).", "DD-RSH-CAM relaxation, with a search for lower states, in our DFT code, 10 runs (80 atoms): 237 to 8,481 s each on 8 vCPUs (AMD EPYC, Intel Xeon).", "DD-RSH-CAM band edges of the host in our DFT code (80 atoms): 80 s on 16 vCPUs (AMD EPYC).", "DD-RSH-CAM relaxation of the host's own cell in our DFT code (80 atoms): 570 s on 8 vCPUs (Intel Xeon).", "DD-RSH-CAM band edges of the host in our DFT code (80 atoms): 540 s on 8 vCPUs (Intel Xeon).", "HSE06 single point of a reference in our DFT code, 2 runs (1 atoms): 11 to 27 s each on 8 vCPUs (AMD EPYC).", "r²SCAN single point, with a search for lower states, in our DFT code, 5 runs (80 atoms): 51 to 319 s each on 8 vCPUs (Intel Xeon).", "r²SCAN single point of a reference in our DFT code, 2 runs (1 atoms): 3 to 4 s each on 8 vCPUs (AMD EPYC).", "G₀W₀ of the host in our DFT code (80 atoms): 156 s on 16 vCPUs (Intel Xeon).", "G₀W₀ of a doped supercell in our DFT code (80 atoms): 56 s on 16 vCPUs (AMD EPYC)."]}